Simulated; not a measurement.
{"formula": "WIr2Al8", "space_group": "Immm", "property": "plasma frequency and Fermi velocity", "method": {"name": "r²SCAN", "program": "The DFT code and BoltzTraP2 26.3.1", "known_error": "In our tests on 28 metals, its plasma frequencies missed the measured ones by 13% in the median and were mostly too high, most of all in the magnets Fe and FeSn, at 1.7 and 2.6 times the measured."}, "notes": ["BoltzTraP2 interpolated the bands from 1385 irreducible k-points. The sums over the Fermi surface are at 300 K, without spin–orbit coupling. The plasma frequency is Drude's, unscreened. All electrons are taken to have one mean free path λ, which isn't calculated. Correlations that make electrons heavier are left out.", "These are the figures of the magnetic order that is given, and can change much with that order.", "The remaining notes are on the crystal's structure and ground state.", "The magnetic orders were compared without spin–orbit coupling, which is strong on W, and can change which is lowest.", "r²SCAN can give a metal moments that are too large, or that the real one lacks, and can choose the wrong order."], "caution": "The crystal's structure or ground state is in some doubt; see the notes after the results.", "values": {"plasma_frequency_eV": 2.83, "rms_fermi_velocity_1e5_m_per_s": 5.56, "resistivity_times_mean_free_path_1e-16_ohm_m2": 37.1, "lowest_plasma_frequency_eV": 1.29, "highest_plasma_frequency_eV": 4.38, "resistivity_times_mean_free_path_along_best_axis_1e-16_ohm_m2": 16.5, "resistivity_times_mean_free_path_along_worst_axis_1e-16_ohm_m2": 147}, "structure": {"cell": {"a": 4.047, "b": 7.413, "c": 11.056}, "sites": [["W", "2a", 0, 0, 0], ["Ir", "4i", 0, 0, 0.2999], ["Al", "4h", 0, 0.1896, 0.5], ["Al", "4j", 0.5, 0, 0.1507], ["Al", "8l", 0, 0.2802, 0.1595]], "relaxed_in": "r²SCAN", "starting_structure": "a calculated one from the Alexandria database"}, "ground_state": {"method": "r²SCAN", "program": "dft", "energy_above_hull_meV_per_atom": 17, "magnetic_order": "antiferromagnetic", "kind_of_order_is_decided_in_this_method": false}, "notes_on_the_results": {"notes": ["The plasma frequency is 4.38 eV along a, 1.81 along c and 1.29 along b, with a root mean square of 2.83. On their own k-mesh, these sums have 0.15 states per eV and atom at the Fermi level.", "The resistivity times λ is 16.5 × 10⁻¹⁶ Ω m² along a, 74.3 along c and 147 along b, with a harmonic mean of 37.1.", "The remaining notes are on the crystal's structure and ground state.", "The magnetic order is undecided, since the lowest states are too close to rank with confidence."]}, "run_times": {"this_property": ["r²SCAN single point with band energies, 9 runs (22 atoms, 288 k-points, spin-polarised): from 29 s (bands at 69 k-points) to 76 s (bands at 514 k-points) on 16 vCPUs, summing to 8.1 min.", "BoltzTraP2, band interpolation and Boltzmann transport, 4 runs (22 atoms, 12 bands): from 5 s (69 irreducible k-points) to 11 s (1,385 irreducible k-points) on 4 vCPUs (Intel Xeon), summing to 28 s.", "Together these used 2.2 vCPU-hours."]}}